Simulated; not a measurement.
{"material": "amorphous B₅₁Zr₂₅Y₂₄ oxide", "family": "silicate glasses and oxynitrides", "design": {"base": "B", "second": "Zr", "second_percent": 25, "third": "Y", "third_percent": 24, "fourth": null, "fourth_percent": 0, "nitrogen": 0}, "nominal_atomic_percent": {"B": 19.43, "O": 61.9, "Y": 9.14, "Zr": 9.52}, "method": "One cell of this glass, which learned potentials quenched from the melt and DFT then relaxed. One cell's values scatter about the glass's. Springs kept the hot anions from pairing. So fast a quench leaves more disorder than a real glass has, and the composition may really crystallise or unmix. VASP then calculated the cells in r²SCAN+rVV10 at one k-point, without spin. A cell counts as relaxed if no force is over 0.15 eV/Å. A learned potential proposes how the ions follow a strain or a field, and directions in which it slides are pinned. That can leave one cell's modulus a fifth too high. The moduli are Voigt's averages, an upper bound. Neighbours are counted within 1.32 times the cation's usual distance to its three nearest anions, and their means are over the cations. The mean bond length averages each kind of bond's median. The formation energy is from the elements' crystals and molecules, whose runs had their own cutoff and k-meshes, with no correction. The electrons' responses are plain r²SCAN's. The spectrum is of independent electrons on a finer mesh, with the empty bands raised by HSE06's shift. Tauc's line is fitted where α is 30,000 to 200,000 per cm, and no gap is given where it ends well below the cells' lowest transitions. The index is at 633 nm, from ε∞ in a finite field, with that spectrum's dispersion.", "check_against_measurements": {"summary": "Against measurements on dense films and bulk glasses of oxides and oxynitrides, this method's mean error, and its root-mean-square error in a change, were: density 1% low and 5% (45 cases); Young's modulus 18% low and 21% (29 cases); index 1% high and 3% (34 cases); dielectric constant κ 3% low and 37% (76 cases); Tauc gap 13% low and 23% (31 cases, and 1 with no value). Over amorphous materials of all sorts, they were 1% high and 2% for 50 bond lengths, and 1% high and 13% for 53 coordination numbers. No formation energy or thermal conductivity was compared.", "properties": {"density": {"bar": "met", "least_change_taken_as_resolved": "12%"}, "Young's modulus": {"bar": "missed, with an error in a change of 21% (23% among films), against a bar of 11% and 64% for predicting no change", "least_change_taken_as_resolved": "26%"}, "refractive index": {"bar": "missed, with an error in a change of 4.1% among films, against a bar of 3.5% and 19% for predicting no change", "least_change_taken_as_resolved": "7%"}, "dielectric constant κ": {"bar": "missed, with an error in a change of 37% (45% among films), against a bar of 15% and 90% for predicting no change", "least_change_taken_as_resolved": "57%"}, "Tauc gap": {"bar": "missed, with an error in a change of 23%, against a bar of 9% and 39% for predicting no change", "least_change_taken_as_resolved": "26%"}, "mean bond length": {"bar": "missed, with an error in a change of 2.7% among films, against a bar of 2% and 22% for predicting no change", "least_change_taken_as_resolved": "4%"}, "mean coordination number": {"bar": "missed, with an error in a change of 13% (15% among films), against a bar of 10% and 69% for predicting no change", "least_change_taken_as_resolved": "17%"}}}, "atoms_in_the_cell": {"B": 19, "O": 60, "Y": 9, "Zr": 9}, "density_g_per_cm3": 3.968, "youngs_modulus_gpa": 93.401, "mean_coordination": 4.784, "mean_bond_length_angstrom": 1.945, "formation_energy_ev_per_atom": -3.198, "static_dielectric_constant": 12.038, "refractive_index": 1.837, "tauc_gap_ev": 5.722, "bulk_modulus_gpa": 71.722, "shear_modulus_gpa": 36.4, "electronic_dielectric_constant": 3.297, "hse06_gap_between_levels_at_gamma_ev": 5.441, "failures": [], "structure_from_the_learned_potential": {"cubic_cell_side_angstrom": 10.497, "positions_angstrom": {"B": [[1.565, 5.59, 9.392], [9.93, 4.798, 0.028], [3.994, 10.079, 9.794], [1.84, 6.014, 4.648], [4.857, 3.068, 2.429], [7.429, 2.007, 5.367], [9.485, 0.298, 1.553], [9.091, 7.319, 4.619], [3.077, 8.465, 8.226], [9.806, 1.307, 8.432], [7.88, 5.858, 7.96], [2.575, 3.083, 2.882], [5.736, 4.142, 0.552], [5.66, 8.756, 3.253], [8.694, 7.931, 9.149], [5.29, 7.602, 1.281], [2.224, 9.833, 4.626], [5.594, 5.226, 6.786], [0.314, 3.37, 3.847]], "O": [[4.383, 4.584, 7.429], [7.01, 3.833, 0.261], [2.716, 6.157, 9.795], [9.563, 3.478, 0.036], [5.329, 4.239, 1.894], [9.992, 3.775, 4.906], [9.984, 8.208, 5.179], [9.102, 7.388, 3.235], [3.191, 5.768, 4.904], [3.112, 7.34, 7.457], [1.953, 9.219, 8.152], [2.798, 10.231, 0.154], [4.002, 7.682, 1.6], [2.22, 9.756, 3.219], [0.27, 0.393, 8.399], [4.303, 2.086, 6.685], [6.69, 5.071, 7.868], [6.663, 9.674, 8.309], [5.084, 1.893, 1.838], [5.439, 6.639, 6.761], [5.015, 9.929, 3.288], [0.016, 0.671, 0.707], [8.595, 1.104, 9.011], [1.413, 6.518, 3.464], [6.957, 0.794, 5.684], [7.769, 2.938, 6.337], [0.851, 4.972, 10.453], [4.038, 8.677, 9.182], [5.884, 6.774, 0.374], [8.193, 0.744, 1.265], [4.449, 9.498, 6.33], [10.307, 3.028, 2.642], [9.754, 9.985, 2.591], [0.882, 7.929, 1.292], [10.055, 2.574, 7.894], [2.058, 0.437, 5.336], [5.698, 7.85, 4.243], [2.433, 4.049, 1.867], [9.956, 8.065, 8.68], [1.713, 3.363, 4.051], [7.76, 7.077, 8.535], [8.304, 8.678, 10.263], [0.958, 5.831, 5.67], [5.758, 4.6, 5.509], [5.137, 10.245, 0.202], [2.445, 1.766, 2.3], [8.985, 5.114, 7.703], [7.501, 2.51, 4.072], [6.143, 1.847, 8.855], [1.98, 3.264, 6.655], [8.4, 6.386, 5.313], [7.838, 4.906, 2.912], [9.155, 5.851, 0.147], [2.178, 8.526, 5.175], [2.466, 2.545, 9.314], [4.001, 3.166, 3.551], [1.046, 5.626, 8.163], [4.812, 4.324, 10.056], [3.99, 0.515, 8.666], [6.263, 8.329, 2.031]], "Y": [[7.929, 3.205, 8.688], [0.714, 9.389, 10.108], [1.182, 2.618, 0.617], [2.149, 0.995, 7.398], [0.773, 7.676, 6.92], [4.779, 6.445, 8.961], [8.159, 2.908, 1.972], [2.393, 6.215, 1.515], [7.87, 6.693, 1.588]], "Zr": [[4.32, 2.807, 8.729], [3.759, 0.235, 1.946], [7.094, 10.442, 10.018], [4.214, 7.711, 5.577], [7.764, 4.528, 4.843], [5.637, 0.344, 7.106], [0.468, 8.493, 3.158], [0.245, 4.22, 6.83], [3.626, 3.711, 5.563]]}}, "structure_relaxed_by_dft": {"cubic_cell_side_angstrom": 10.526, "positions_angstrom": {"B": [[1.57, 5.605, 9.422], [9.956, 4.811, 0.019], [4.006, 10.102, 9.821], [1.841, 6.019, 4.661], [4.859, 3.088, 2.434], [7.446, 2.017, 5.386], [9.513, 0.293, 1.559], [9.115, 7.341, 4.625], [3.085, 8.491, 8.243], [9.842, 1.333, 8.479], [7.903, 5.889, 7.981], [2.577, 3.093, 2.894], [5.76, 4.162, 0.556], [5.68, 8.791, 3.255], [8.724, 7.966, 9.17], [5.312, 7.601, 1.288], [2.236, 9.853, 4.645], [5.611, 5.236, 6.812], [0.308, 3.385, 3.854]], "O": [[4.398, 4.589, 7.455], [7.036, 3.841, 0.27], [2.72, 6.185, 9.824], [9.59, 3.489, 0.035], [5.346, 4.259, 1.902], [10.017, 3.79, 4.916], [10.026, 8.214, 5.188], [9.126, 7.411, 3.237], [3.196, 5.777, 4.93], [3.114, 7.359, 7.479], [1.954, 9.246, 8.166], [2.806, 10.25, 0.156], [4.018, 7.675, 1.61], [2.244, 9.783, 3.232], [0.298, 0.432, 8.469], [4.313, 2.086, 6.709], [6.708, 5.097, 7.894], [6.679, 9.713, 8.34], [5.075, 1.913, 1.827], [5.445, 6.65, 6.779], [5.056, 9.98, 3.259], [0.01, 0.676, 0.703], [8.62, 1.119, 9.036], [1.424, 6.529, 3.475], [6.961, 0.806, 5.714], [7.8, 2.954, 6.353], [0.856, 4.985, 10.483], [4.048, 8.704, 9.199], [5.905, 6.775, 0.369], [8.215, 0.741, 1.277], [4.446, 9.511, 6.346], [10.329, 3.038, 2.644], [9.802, 10.008, 2.6], [0.896, 7.949, 1.299], [10.081, 2.602, 7.931], [2.059, 0.423, 5.364], [5.685, 7.89, 4.257], [2.449, 4.061, 1.873], [9.992, 8.091, 8.696], [1.71, 3.383, 4.058], [7.786, 7.11, 8.561], [8.34, 8.724, 10.279], [0.955, 5.836, 5.685], [5.779, 4.601, 5.533], [5.153, 10.266, 0.199], [2.446, 1.776, 2.313], [9.007, 5.147, 7.707], [7.522, 2.52, 4.085], [6.16, 1.856, 8.898], [1.986, 3.274, 6.668], [8.41, 6.41, 5.321], [7.878, 4.921, 2.915], [9.18, 5.871, 0.125], [2.181, 8.536, 5.18], [2.479, 2.565, 9.349], [4.013, 3.175, 3.568], [1.046, 5.633, 8.192], [4.835, 4.328, 10.083], [4.001, 0.521, 8.694], [6.283, 8.326, 2.041]], "Y": [[7.945, 3.221, 8.71], [0.72, 9.416, 10.139], [1.184, 2.616, 0.62], [2.157, 0.992, 7.425], [0.772, 7.682, 6.943], [4.783, 6.45, 8.987], [8.182, 2.916, 1.987], [2.399, 6.225, 1.52], [7.904, 6.711, 1.582]], "Zr": [[4.334, 2.811, 8.757], [3.762, 0.243, 1.951], [7.112, 10.494, 10.051], [4.214, 7.712, 5.594], [7.787, 4.548, 4.857], [5.636, 0.331, 7.122], [0.48, 8.509, 3.172], [0.249, 4.223, 6.849], [3.643, 3.718, 5.58]]}}, "run_times": ["melt and quench on the learned potential PET-MAD-S 1.6 (with VASP's single points, to correct its pressure), 6 runs (97 to 100 atoms): 5,645 to 7,369 s each on 4 vCPUs (AMD EPYC).", "r²SCAN+rVV10 relaxation in VASP, 6 runs (97 to 100 atoms): 272 to 1,552 s each on 16 vCPUs (AMD EPYC).", "r²SCAN response to a field in VASP, 4 runs (97 to 100 atoms): 928 to 1,736 s each on 16 vCPUs (AMD EPYC, Intel Xeon).", "r²SCAN+rVV10 force constants in VASP, 4 runs (97 to 100 atoms): 486 to 904 s each on 16 vCPUs (AMD EPYC).", "r²SCAN+rVV10 elastic constants in VASP, 5 runs (97 to 100 atoms): 769 to 1,232 s each on 16 vCPUs (AMD EPYC).", "HSE06 levels in VASP, 4 runs (97 to 100 atoms): 147 to 348 s each on 16 vCPUs (AMD EPYC, Intel Xeon).", "r²SCAN optical spectrum in VASP, 4 runs (97 to 100 atoms): 496 to 1,008 s each on 16 vCPUs (AMD EPYC).", "r²SCAN+rVV10 elastic constants in VASP, with no result: 1,916 s on 16 vCPUs (AMD EPYC)."]}